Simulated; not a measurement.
{"formula": "ZnGaAlO4", "space_group": "Imma", "property": "infrared spectrum", "method": {"name": "r²SCAN, from the harmonic vibrations at Γ and the Born charges", "program": "dft", "known_error": "In our tests of r²SCAN on 200 measured infrared and Raman lines of 41 crystals, half of the frequencies were within 1.6% and nine in ten within 7%, soft ones worst, but no intensity was compared with a measurement."}, "notes": ["By symmetry, the optical modes are 5Ag + 2B1g + 4B2g + 4B3g, seen in Raman spectra alone; 8B1u + 6B2u + 6B3u, seen in infrared spectra alone; and 4Au, seen in neither.", "The lines are at their harmonic, transverse frequencies. Stability away from Γ wasn't calculated. Only some are described one by one, mostly the strongest. Intensities are areas, averaged over directions and for a mole of the formula as it's written. A relative one has the largest as 100, and is null where symmetry forbids the line. Brackets give the direction of the field that is absorbed. Only the main shares of the kinetic energy are given. A line with no motion named may still stretch bonds.", "The remaining notes are on the crystal's structure and ground state.", "The gap in r²SCAN is typically 20 to 30% too narrow, by our tests."], "structure": {"cell": {"a": 5.76, "b": 5.835, "c": 8.22}, "sites": [["Zn", "4e", 0, 0.25, 0.6266], ["Ga", "4a", 0, 0, 0], ["Al", "4c", 0.25, 0.25, 0.25], ["O", "8h", 0, 0.0309, 0.2414], ["O", "8i", 0.2298, 0.25, 0.0176]], "relaxed_in": "r²SCAN", "starting_structure": "a calculated one from the Alexandria database"}, "values": {"infrared_active_lines": 20, "strongest_line_cm-1": 458, "its_intensity_km_per_mol": 1283, "total_intensity_km_per_mol": 4630, "highest_polar_longitudinal_frequency_cm-1": 759, "lines": [{"frequency_cm-1": 154, "symmetry": "B2u (∥ b)", "relative_intensity": 0, "raman_active": false, "kinetic_energy": "Ga 80%"}, {"frequency_cm-1": 368, "symmetry": "B2u (∥ b)", "relative_intensity": 52, "raman_active": false, "kinetic_energy": "O 44%, Ga 38%"}, {"frequency_cm-1": 376, "symmetry": "B1u (∥ c)", "relative_intensity": 44, "raman_active": false, "kinetic_energy": "Ga 50%, O 33%"}, {"frequency_cm-1": 458, "symmetry": "B3u (∥ a)", "relative_intensity": 100, "raman_active": false, "kinetic_energy": "Al 54%, O 44%", "motion": "stretches Al–O"}, {"frequency_cm-1": 497, "symmetry": "B1u (∥ c)", "relative_intensity": 37, "raman_active": false, "kinetic_energy": "Al 51%, O 42%", "motion": "stretches Al–O"}, {"frequency_cm-1": 500, "symmetry": "B2u (∥ b)", "relative_intensity": 32, "raman_active": false, "kinetic_energy": "O 49%, Al 43%"}, {"frequency_cm-1": 569, "symmetry": "B1u (∥ c)", "relative_intensity": 19, "raman_active": false, "kinetic_energy": "Al 56%, O 32%"}, {"frequency_cm-1": 600, "symmetry": "B2u (∥ b)", "relative_intensity": 34, "raman_active": false, "kinetic_energy": "O 69%, Al 26%", "motion": "stretches Al–O and Zn–O"}, {"frequency_cm-1": 607, "symmetry": "B1u (∥ c)", "relative_intensity": 10, "raman_active": false, "kinetic_energy": "O 60%, Al 37%", "motion": "stretches Al–O"}, {"frequency_cm-1": 741, "symmetry": "Ag", "relative_intensity": null, "raman_active": true, "kinetic_energy": "O 100%", "motion": "stretches Zn–O"}], "all_absorbing_lines_cm-1": [154, 179, 193, 202, 215, 268, 368, 376, 434, 434, 458, 468, 497, 500, 569, 581, 600, 607, 608, 729], "their_relative_intensities": [0, 1, 2, 1, 4, 3, 52, 44, 5, 2, 100, 1, 37, 32, 19, 6, 34, 10, 8, 0]}, "ground_state": {"method": "r²SCAN", "program": "dft", "energy_above_hull_meV_per_atom": 7, "magnetic_order": "none"}, "notes_on_the_results": {"notes": ["The Born charges, as means over directions and each element's atoms, are 2.17 for Zn, 3.06 for Ga, 2.94 for Al and −2.04 for O."]}, "run_times": {"this_property": ["r²SCAN DFPT Γ-point phonons, permittivity and Born charges with their ground state (14 atoms, 4×4×4 k-mesh, 4×4×4 k-mesh for the field's response in a reduced basis): 2.1 min on 16 vCPUs (AMD EPYC)."]}}